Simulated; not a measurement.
{"formula": "La4HfAs5", "space_group": "I4", "property": "relaxed structure and formation energy", "method": {"name": "r²SCAN+rVV10", "program": "dft"}, "notes": ["A learned potential took the relaxation's first steps, and DFT finished it. No distortion of lower symmetry was looked for, except any that an order of spins or orbitals brings, so the crystal may be unstable against one.", "The values with spin–orbit coupling rest on a further run, with no atom moved. All the others leave it out.", "The hull is built from a list of measured and predicted phases of these elements, in the same method. Most of those were relaxed by a learned potential and then loosely by DFT, which in a few left the potential's cell as it was.", "In our tests the cohesive energies of 22 transition metals missed by 0.4 eV per atom on average, and a compound carries its elements' errors in proportion.", "The states at the Fermi level are averaged over about 0.1 eV.", "A label such as As1 counts that element's sites, in the structure's order.", "The formation energy is relative to double hcp La, hcp Hf and grey As.", "Our list of phases has no other structure of this formula, so none was compared."], "structure": {"cell": {"a": 9.464, "c": 6.053}, "sites": [["La", "8c", 0.0954, 0.3004, 0], ["Hf", "2a", 0, 0, 0.4776], ["As", "2a", 0, 0, 0.0179], ["As", "8c", 0.094, 0.2789, 0.4993]], "relaxed_in": "r²SCAN+rVV10", "before_relaxation": {"source": "a calculated one from the Alexandria database", "space_group": "I4", "cell": {"a": 9.494, "c": 6.065}, "sites": [["La", "8c", 0.0952, 0.3004, 0], ["Hf", "2a", 0, 0, 0.4801], ["As", "2a", 0, 0, 0.0149], ["As", "8c", 0.0942, 0.2795, 0.4993]]}}, "values": {"formation_energy_eV_per_atom": -1.643, "energy_above_hull_meV_per_atom": 60, "cohesive_energy_eV_per_atom": 5.53, "band_gap_eV": 0.0, "states_at_fermi_level_per_eV_per_atom": 0.23, "unenhanced_sommerfeld_coefficient_mJ_per_K2_per_mol_of_atoms": 0.55, "density_g_per_cm3": 6.79, "volume_Å3_per_atom": 27.11, "magnetic_order": "none", "formation_energy_with_spin_orbit_eV_per_atom": -1.644, "band_gap_with_spin_orbit_eV": 0.0, "states_at_fermi_level_with_spin_orbit_per_eV_per_atom": 0.23, "dimensions_of_bonding": 3, "is_polar": true, "nearest_neighbours_Å": {"Hf–As": 2.78, "La–As": 2.99}, "neighbours": {"La": "6 As at 2.99 to 3.16 Å [LaAs₆ octahedron, angles 81 to 95°]", "Hf": "6 As (1 at 2.78, 4 at 2.79 and 1 at 3.27 Å) [HfAs₆ octahedron, uneven bonds]", "As1": "2 Hf at 2.78 and 3.27 Å and 4 La at 2.99 Å", "As2": "1 Hf at 2.79 Å and 5 La at 3.02 to 3.16 Å"}, "lowest_mixture_of_other_formulas": [{"formula": "LaAs", "space_group": "Fm-3m", "share_of_atoms": 0.8, "formation_energy_eV_per_atom": -1.834, "structure_is_from": "the Materials Project"}, {"formula": "HfAs", "space_group": "P6_3/mmc", "share_of_atoms": 0.2, "formation_energy_eV_per_atom": -1.174, "structure_is_from": "the Materials Project"}], "energy_above_that_mixture_meV_per_atom": 60}, "notes_on_the_results": {"notes": ["Through its 6 As, La shares edges with 9 La and 3 Hf, and corners with 5 La (La–As–La 171 to 176°) and 1 Hf. Through its 6 As, Hf shares edges with 12 La, and corners with 4 La and 2 Hf (Hf–As–Hf 180°).", "No lower state came from starting with parallel spins."], "on_the_method": {"known_error": "On compounds with a large volume per atom in our tests, it missed measured formation enthalpies by 0.06 eV per atom and volumes by 1.7% on average. Its competing phases and elements may have used any of our builds. Put on one zero, their energies agreed within 0.13 meV per atom in nine of ten, but about one magnetic run in fifty ended in another state."}}, "run_times": {"relaxation_and_ground_state": ["The learned potential PET-MAD, first guess at the structure, which DFT may not use (10 atoms): 15 s on 4 vCPUs (AMD EPYC).", "r²SCAN+rVV10 single point, 2 runs (10 atoms): 22 s (160 k-points, light settings) and 33 s (32 k-points, spin-polarised) on 4 vCPUs (AMD EPYC).", "r²SCAN+rVV10 single point, 3 runs (10 atoms): from 11 s (160 k-points, spin-polarised, light settings) to 12 s (320 k-points) on 16 vCPUs, summing to 35 s.", "r²SCAN+rVV10 relaxation (10 atoms, 160 k-points, 5 steps): 16 s on 16 vCPUs (AMD EPYC).", "r²SCAN+rVV10 single point with band energies (10 atoms, 180 k-points, bands at 112 k-points): 17 s on 16 vCPUs (AMD EPYC).", "r²SCAN+rVV10 single point with density of states (10 atoms, 81 k-points, 648-point k-mesh for the density of states): 18 s on 16 vCPUs (AMD EPYC).", "r²SCAN+rVV10+SOC single point with density of states (10 atoms, 81 k-points, 648-point k-mesh for the density of states): 34 s on 16 vCPUs (AMD EPYC).", "Together these used 37 vCPU-minutes."]}}